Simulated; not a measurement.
{"formula": "BiRhO3", "space_group": "Pnma", "property": "Seebeck coefficient against doping and temperature", "of": {"carriers": "holes"}, "method": {"name": "Boltzmann equation at a constant relaxation time, on r²SCAN's bands with spin–orbit coupling", "program": "The DFT code and BoltzTraP2 26.3.1", "known_error": "In our tests on 18 doped crystals with gaps under 1 eV in r²SCAN, it missed 76 measured coefficients by 24 μV/K in the median, and nine in ten by under 100."}, "notes": ["BoltzTraP2 interpolated the bands from 261 k-points that symmetry leaves distinct, and misses further points near the edges by about 1 meV.", "Each mass is that of one parabolic band with as many holes and the same conductivity or Seebeck coefficient. Those are of the holes alone, and count the undoped crystal's own among them.", "The values without an axis are for grains of all orientations side by side.", "While one sign of carrier conducts, the coefficient depends on how the relaxation time changes with energy, and not on its length. The second set of values has scattering in proportion to the density of states, which in doped crystals missed measurements by more, nearly always falling short, and sometimes had the wrong sign.", "Doping only moves the Fermi level in the static crystal's bands, which is crude at 10²¹ per cm³. Phonon drag and polarons are left out, and whether the crystal can be so doped or so heated isn't calculated.", "The remaining notes are on the crystal's structure and ground state.", "A real form can lie above another if it is made at high pressure or temperature. DFT can also misrank two forms, as r²SCAN puts rutile above anatase, and hcp Co above bcc."], "caution": "Some of these results are doubtful; see the notes after them.", "structure": {"cell": {"a": 5.853, "b": 7.756, "c": 5.361}, "sites": [["Bi", "4c", 0.0632, 0.25, 0.4846], ["Rh", "4a", 0, 0, 0], ["O", "4c", 0.4589, 0.25, 0.618], ["O", "8d", 0.1865, 0.5428, 0.6723]], "relaxed_in": "r²SCAN", "starting_structure": "a calculated one from the Materials Project"}, "values": {"net_doping_per_cm3": [1e+18, 1e+19, 1e+20, 1e+21], "seebeck_coefficient_microvolt_per_K": {"300 K": [684, 486, 291, 117], "600 K": [165, 528, 369, 178], "900 K": [-57, 37, 349, 210]}, "seebeck_coefficient_with_scattering_by_density_of_states_microvolt_per_K": {"300 K": [628, 430, 238, 78], "600 K": [-72, 449, 321, 136], "900 K": [-178, -105, 276, 176]}, "seebeck_coefficient_by_axis_microvolt_per_K": {"a": {"300 K": [692, 494, 299, 120], "600 K": [14, 513, 374, 182], "900 K": [-148, -58, 332, 217]}, "b": {"300 K": [684, 486, 291, 114], "600 K": [404, 546, 366, 174], "900 K": [127, 211, 374, 209]}, "c": {"300 K": [677, 479, 284, 118], "600 K": [124, 522, 367, 177], "900 K": [-93, 0, 337, 204]}}, "conductivity_over_relaxation_time_1e18_per_ohm_m_s": {"300 K": [0.016, 0.16, 1.6, 14], "600 K": [0.046, 0.14, 1.3, 12], "900 K": [0.53, 0.53, 1.2, 10]}, "conductivity_over_relaxation_time_by_axis_1e18_per_ohm_m_s": {"a": {"300 K": [0.014, 0.14, 1.4, 14], "600 K": [0.053, 0.13, 1.3, 12], "900 K": [0.66, 0.63, 1.2, 10]}, "b": {"300 K": [0.018, 0.18, 1.8, 17], "600 K": [0.041, 0.16, 1.5, 14], "900 K": [0.43, 0.46, 1.3, 11]}, "c": {"300 K": [0.015, 0.15, 1.4, 12], "600 K": [0.043, 0.13, 1.2, 11], "900 K": [0.51, 0.5, 1.1, 9.0]}}, "undoped_seebeck_coefficient_microvolt_per_K": {"300 K": 66, "600 K": -26, "900 K": -68}, "undoped_seebeck_coefficient_with_scattering_by_density_of_states_microvolt_per_K": {"300 K": -272, "600 K": -238, "900 K": -186}, "undoped_seebeck_coefficient_by_axis_microvolt_per_K": {"a": {"300 K": -231, "600 K": -176, "900 K": -157}, "b": {"300 K": 540, "600 K": 260, "900 K": 117}, "c": {"300 K": 17, "600 K": -67, "900 K": -104}}, "undoped_conductivity_over_relaxation_time_1e18_per_ohm_m_s": {"300 K": 4.7e-05, "600 K": 0.044, "900 K": 0.53}, "undoped_conductivity_over_relaxation_time_by_axis_1e18_per_ohm_m_s": {"a": {"300 K": 5.6e-05, "600 K": 0.055, "900 K": 0.67}, "b": {"300 K": 4e-05, "600 K": 0.035, "900 K": 0.42}, "c": {"300 K": 4.5e-05, "600 K": 0.042, "900 K": 0.51}}, "undoped_carriers_of_each_sign_per_cm3": {"300 K": 1600000000000000.0, "600 K": 1.6e+18, "900 K": 2.1e+19}, "fermi_level_below_the_valence_band_top_eV": {"300 K": [-0.14, -0.08, -0.02, 0.07], "600 K": [-0.3, -0.22, -0.1, 0.04], "900 K": [-0.33, -0.31, -0.2, -0.01]}, "conductivity_mass_in_electron_masses": {"300 K": [1.8, 1.8, 1.8, 2.0], "600 K": [2.1, 2.1, 2.1, 2.3], "900 K": [2.6, 2.6, 2.6, 2.8]}, "seebeck_mass_in_electron_masses": {"300 K": [4.4, 4.4, 4.4, 4.4], "600 K": [4.1, 4.1, 4.1, 3.9], "900 K": [3.7, 3.7, 3.7, 3.5]}, "highest_power_factor_over_relaxation_time_1e10_W_per_m_K2_s": {"300 K": 20, "600 K": 38, "900 K": 45}, "doping_at_that_power_factor_per_cm3": {"300 K": 6e+20, "600 K": 1e+21, "900 K": 1e+21}, "seebeck_coefficient_at_that_power_factor_microvolt_per_K": {"300 K": 150, "600 K": 178, "900 K": 210}, "gap_of_these_bands_eV": 0.61}, "ground_state": {"method": "r²SCAN", "program": "dft", "energy_above_hull_meV_per_atom": 26, "magnetic_order": "none"}, "notes_on_the_results": {"notes": ["The undoped crystal's own electrons and holes change the coefficient by 10 μV/K or more up to 10¹⁹ per cm³ at 600 K and up to 10²⁰ at 900 K, and the second set's often at heavier doping and lower temperature too. Those values, of which some even have their sign reversed, hang on the gap, and on giving electrons and holes the same relaxation time. r²SCAN usually makes a gap too narrow. HSE06 gives these bands a gap of 1.65 eV.", "The bands have a gap of 0.61 eV, against a gap of 0.64 eV without spin–orbit coupling.", "Within 0.3 eV of their top, the valence bands have maxima at a point near k = (0.3, 0, 0.22) (4 valleys) and at the zone-boundary point k = (0.5, 0.5, 0.5) (one valley, shared by 2 bands, 0.27 eV lower). Here k is in the reciprocal axes of the conventional cell. Valleys with a barrier of under 15 meV between them count as one.", "The undoped values hang on the gap, and the coefficient above all on the assumption that electrons and holes have the same relaxation time. At 300 K the two sets disagree even in its sign, so the bands alone don't settle it. At 300 K they hold only for a perfect crystal, since a real one's defects can outnumber so few carriers. At 300 K the coefficient can be tens of μV/K off, since the sums count no state over 18 kT from the Fermi level.", "The highest power factor is sought among the dopings of 10¹⁷ to 10²¹ per cm³ that give the coefficient the carriers' own sign, and leave the Fermi level within 0.5 eV of the gap. At 600 and 900 K it is still rising at one of those limits.", "The remaining notes are on the crystal's structure and ground state.", "Another structure of this formula, one built by analogy with a form of CaRhO₃, in space group Cmcm, lies 25 meV per atom below the crystal.", "In our tests on compounds of Rh, Ir, Pd, Pt or Au with oxygen or a halogen, so narrow a gap in r²SCAN was typically 45 to 65% narrower than HSE06's, which may itself be too wide."]}, "run_times": {"this_property": ["r²SCAN+SOC single point with band energies, 4 runs (20 atoms, 72 k-points): from 27 s (bands at 43 k-points) to 58 s (bands at 110 k-points) on 16 vCPUs (AMD EPYC), summing to 2.9 min.", "BoltzTraP2, band interpolation and Boltzmann transport (20 atoms, 18 bands, 261 irreducible k-points): 8 s on 4 vCPUs (AMD EPYC).", "BoltzTraP2, band interpolation and search for valleys (20 atoms, 18 bands, 261 irreducible k-points): 3 s on 4 vCPUs (AMD EPYC).", "Together these used 47 vCPU-minutes."]}}